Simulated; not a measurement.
{"formula": "RhZnSn4", "space_group": "I4/mcm", "property": "plasma frequency and Fermi velocity", "method": {"name": "r²SCAN", "program": "The DFT code and BoltzTraP2 26.3.1", "known_error": "In our tests on 28 metals, its plasma frequencies missed the measured ones by 13% in the median and were mostly too high, most of all in the magnets Fe and FeSn, at 1.7 and 2.6 times the measured."}, "notes": ["BoltzTraP2 interpolated the bands from 1352 irreducible k-points. The sums over the Fermi surface are at 300 K, without spin–orbit coupling. The plasma frequency is Drude's, unscreened. All electrons are taken to have one mean free path λ, which isn't calculated. Correlations that make electrons heavier are left out.", "The remaining notes are on the crystal's structure and ground state.", "r²SCAN puts grey tin, the reference for Sn, about 0.1 eV per atom too far below white tin, the metal (against the real difference in Mehl et al., arXiv:2010.07168). So a metal's formation energy can be about 0.1 eV too high for each Sn atom, as our fit to measured intermetallics also finds, with a wide scatter. That changes its energy above the hull only where elemental Sn is a competing phase."], "values": {"plasma_frequency_eV": 4.4, "rms_fermi_velocity_1e5_m_per_s": 5.86, "resistivity_times_mean_free_path_1e-16_ohm_m2": 16.1, "lowest_plasma_frequency_eV": 3.52, "highest_plasma_frequency_eV": 5.77, "resistivity_times_mean_free_path_along_best_axis_1e-16_ohm_m2": 10.2, "resistivity_times_mean_free_path_along_worst_axis_1e-16_ohm_m2": 22.5}, "structure": {"cell": {"a": 6.771, "c": 11.283}, "sites": [["Rh", "4a", 0, 0, 0.25], ["Zn", "4c", 0, 0, 0], ["Sn", "16l", 0.1572, 0.6572, 0.1367]], "relaxed_in": "r²SCAN", "starting_structure": "a calculated one from the Alexandria database"}, "ground_state": {"method": "r²SCAN", "program": "dft", "energy_above_hull_meV_per_atom": 126, "magnetic_order": "none"}, "notes_on_the_results": {"notes": ["The plasma frequency is 3.52 eV in the ab plane and 5.77 along c, with a root mean square of 4.40. On their own k-mesh, these sums have 0.47 states per eV and atom at the Fermi level.", "The resistivity times λ is 22.5 × 10⁻¹⁶ Ω m² in the ab plane and 10.2 along c, with a harmonic mean of 16.1."]}, "run_times": {"this_property": ["r²SCAN single point with band energies (12 atoms, 200 k-points, bands at 38 k-points): 27 s on 4 vCPUs (Intel Xeon).", "r²SCAN single point with band energies, 8 runs (12 atoms, 200 k-points): from 11 s (bands at 84 k-points) to 48 s (bands at 1,352 k-points) on 16 vCPUs, summing to 3.3 min.", "BoltzTraP2, band interpolation and Boltzmann transport, 5 runs (12 atoms): from 6 s (6 bands, 38 irreducible k-points) to 22 s (7 bands, 1,352 irreducible k-points) on 4 vCPUs (AMD EPYC), summing to 54 s.", "Together these used 58 vCPU-minutes."]}}